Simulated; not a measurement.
{"formula": "Mg4Ag15In", "space_group": "P4/mmm", "property": "optical response and colour of a metal", "method": {"name": "r²SCAN", "program": "dft", "known_error": "In our tests on 21 metals, its reflectance near 633 nm missed the measured one by 4 percentage points in the median, but by 19 to 28 in copper, TiN and AuAl₂, and in an earlier test by 38 in VN."}, "notes": ["The spectrum is that of independent particles, without local fields or spin–orbit coupling. The free electrons' damping isn't calculated, but taken as 0.1 eV. The transitions between bands are smeared by 0.1 eV, and their lifetimes, which would smooth peaks and dips, are left out.", "A reflectance is a flat surface's at normal incidence, and the colour is that of its mirror reflection in daylight. They and ε are means over polarisations. The film is free-standing and has that mean ε, and the sunlight is AM1.5G. The sphere is far smaller than the wavelength, and a value for a range is a mean over photon energy. The dip is the lowest clear local minimum from 390 to 750 nm, and its place is only rough.", "r²SCAN puts the filled d bands of Ag too high, so any transitions from them begin too low, in a true metal by some tenths of an eV.", "The lowest plasmon is taken as the first energy at which ε₁ rises through zero with an ε₂ under 2, or under 5 if that zero is sharp. The strongest peak of energy loss can lie far higher."], "values": {"unscreened_plasma_energy_of_free_electrons_eV": 7.82, "least_unscreened_plasma_energy_over_polarisations_eV": 7.5, "polarisation_of_plasmon_and_onset": "none, as they are those of the mean ε", "lowest_plasmon_eV": 7.29, "interband_onset_eV": null, "reflectance_percent": {"450 nm": 59, "550 nm": 78, "633 nm": 91, "650 nm": 92}, "permittivity_at_633_nm": {"ε1": -15, "ε2": 2.9}, "dip_in_reflectance": {"wavelength_nm": 460, "reflectance_percent": 58}, "interband_ε2": {"0.5 eV": 47, "0.75 eV": 13, "1 eV": 5.6, "1.25 eV": 3.0, "1.5 eV": 1.8, "2 eV": 2.2, "3 eV": 5.7, "5 eV": 3.2}, "plasmonic_quality_−ε1/ε2_at_633_nm": 5.1, "colour_CIELAB": {"L*": 91, "a*": 6, "b*": 15, "C*": 16}, "sunlight_absorbed_by_an_opaque_piece_percent": 14, "daylight_through_a_10_nm_film_percent": 53, "width_of_hyperbolic_range_eV": 0.0, "absorption_of_a_small_sphere_in_water_um2_per_um3": {"400 to 700 nm": 26, "700 to 1350 nm": 0.59}, "mean_interband_ε2_from_800_to_2500_nm": 9.9}, "structure": {"cell": {"a": 4.132, "c": 20.677}, "sites": [["Mg", "2g", 0, 0, 0.2025], ["Mg", "2g", 0, 0, 0.4008], ["Ag", "1c", 0.5, 0.5, 0], ["Ag", "2e", 0, 0.5, 0.5], ["Ag", "2h", 0.5, 0.5, 0.2023], ["Ag", "2h", 0.5, 0.5, 0.4008], ["Ag", "4i", 0, 0.5, 0.1032], ["Ag", "4i", 0, 0.5, 0.3017], ["In", "1a", 0, 0, 0]], "relaxed_in": "r²SCAN", "starting_structure": "a calculated one from the Alexandria database"}, "ground_state": {"method": "r²SCAN", "program": "dft", "energy_above_hull_meV_per_atom": 5, "magnetic_order": "none"}, "notes_on_the_results": {"notes": ["The free electrons' plasma energy is 7.82 eV (8.0 across c and 7.5 along c). With the transitions between bands, the lowest plasmon lies at 7.29 eV, where the mean ε₁ rises through zero and ε₂, with the free electrons' part, is 1.9. By axis, the lowest plasmons are: 7.27 eV across c and 7.33 eV along c.", "Up to 8 eV, the mean ε₂ of the transitions between bands has a local peak of 7.7 at 2.8 eV. It is already over 1 at 0.3 eV, the lowest energy that is looked at, so no onset is given. A clear window, in which it stays under 1 just above the plasmon, is looked for only where the plasmon lies under 5 eV.", "Between 0.5 and 5 eV, a small sphere of it in water absorbs with its most prominent peak at 2.44 eV, where its cross-section for each volume is 40 μm² per μm³ and ε is −5.9 + 5.4i. By 5 eV that cross-section has risen further, to 121. The sphere's plasmon needs ε₁ near −3.5 and a small ε₂.", "From 7.27 eV to 7.33 eV, ε₁ is negative for one polarisation and positive for another. But to count as hyperbolic it has to be larger in size than ε₂ in both, and no such range is 0.05 eV wide. Within that stretch it comes nearest at 7.30 eV, where ε is 0.03 + 1.9i across c and −0.02 + 1.9i along c."]}, "run_times": {"this_property": ["r²SCAN single point with independent-particle optics (20 atoms, 256 k-points, 128-point k-mesh for the optics, 280 bands, k·p interpolation between the k-points): 1.9 min on 16 vCPUs (Intel Xeon)."]}}